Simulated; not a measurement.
{"material": "amorphous Bi₆₆Nb₃₄ oxide", "nominal_atomic_percent": {"Bi": 23.24, "Nb": 11.97, "O": 64.79}, "how_its_cells_were_made": "The learned potential PET-MAD-S 1.6 cooled 6 melts of about 100 atoms (starting temperature 3900 to 4400 K) at 85 to 97 K/ps, with its pressure corrected to DFT's, to 45% of their starting temperature, and then to 300 K in a few ps. VASP, in r²SCAN+rVV10 without spin, then relaxed each glass's atoms and volume at 0 K. Springs kept the hot anions from pairing. So fast a quench leaves more disorder than a real glass has, and the composition may really crystallise or unmix.", "cells": 6, "density": {"method": "The volume that VASP's r²SCAN+rVV10 gave after the learned potential's quench.", "known_error": "It was 4% from the measured density (root mean square) in 45 oxide glasses and dense films.", "g_per_cm3": 7.2}, "thermal_conductivity": {"method": "Calculated by the harmonic theory of Allen and Feldman, in r²SCAN+rVV10 without spin, by our plane-wave PAW DFT code. That relaxed each cell's atoms again at its volume, to 0.003 eV/Å, and found its force constants by perturbation theory, at 500 eV and Γ. They were interpolated to 4×4×4 wavevectors, with the long-ranged forces of the Born charges. A mode's diffusivity sums its couplings to the others by the heat flux, and we gave that sum's delta function a Gaussian's standard deviation of 0.84 to 0.89 meV, which is four spacings of the lower half of the modes. The modes have Bose–Einstein statistics, and the structure is frozen at every temperature. Anharmonicity, the long free paths of sound waves, any electrons' heat and a film's interfaces are left out.", "known_error": "It usually reads low, and it failed its check on films. For about 55 bulk oxide glasses at room temperature, it gave a median 0.8 of the measured value, and 0.65 to 1.1 for eight in ten. About a quarter of those were measured as diffusivities, which we multiplied by our own heat capacities. For 19 oxide and nitride films the median was 0.8 too, but that range was 0.5 to 1.6, and it predicted the changes between one laboratory's films no better than assuming none. In–Zn and In–Ga–Zn oxides read 0.45 to 0.75, and no oxide of Hf or Zr could be checked. Other temperatures are nearly unchecked, and the cold values can be much lower still, as Si₃N₄'s was at 100 K.", "numerical_tests": "In tests on three to fourteen oxide cells each, other k-points, a higher cutoff or HSE06 moved the value at 300 K by under 2%. Twice the atoms moved Al₂O₃'s by 2%, and SiO₂'s by −1 ± 8%. VASP's force constants, with our own sum, agreed within 3% in two cells.", "cautions": ["Some of these results are doubtful; see the notes after them."], "at_300_k_w_per_m_k": 0.56, "its_standard_error_over_the_cells": 0.02, "by_cell_at_300_k_w_per_m_k": {"1": 0.53, "2": 0.561, "3": 0.551, "4": 0.638, "5": 0.546, "6": 0.535}, "thermal_diffusivity_at_300_k_mm2_per_s": 0.272, "by_temperature_w_per_m_k": {"100 K": 0.3, "150 K": 0.398, "200 K": 0.471, "250 K": 0.523, "300 K": 0.56, "400 K": 0.607, "500 K": 0.633, "600 K": 0.649}, "notes_on_the_results": {"cautions": ["In cells 1, 2 and 5, some interpolated modes away from Γ are imaginary, and are left out."]}}, "minimum_thermal_conductivity": {"method": "Cahill and Pohl's formula, for comparison, with the speeds of sound from Voigt's averages of VASP's r²SCAN+rVV10 elastic constants. For those a learned potential proposed how the ions follow a strain.", "known_error": "For about 75 oxides and nitrides, the value at 300 K was a median 1.0 times the measured one, and 0.7 to 1.6 for eight in ten. Such cells' Young's moduli average about a fifth under the measured ones, so the speeds are probably a tenth low.", "longitudinal_and_transverse_speeds_km_per_s": [3.05, 1.67], "at_300_k_w_per_m_k": 0.54, "at_high_temperature_w_per_m_k": 0.56}, "thermodynamics": {"method": "Our harmonic sums over the same r²SCAN+rVV10 modes of our DFT code, at constant volume.", "known_error": "They weren't checked against measurements. They leave out anharmonicity, expansion, the glass transition and the configurational entropy.", "heat_capacity_j_per_g_k": {"100 K": 0.148, "150 K": 0.2, "200 K": 0.239, "250 K": 0.266, "300 K": 0.286, "400 K": 0.311, "500 K": 0.325, "600 K": 0.334}, "vibrational_entropy_at_300_k_j_per_k_and_mole_of_atoms": 25.9, "zero_point_energy_mev_per_atom": 57.4}, "vibrations": {"method": "Our sums over the same harmonic r²SCAN+rVV10 modes and Allen–Feldman diffusivities of our DFT code, with the cells pooled. A participation ratio is 1 where all atoms share a mode's energy equally.", "known_error": "They weren't checked against measurements. In four cells of various glasses, VASP's wavenumbers agreed within about 5 cm⁻¹ (root mean square). So small a cell describes the lowest band poorly, and overstates a localised mode's participation ratio.", "columns": ["per cent of the modes", "their mean diffusivity in mm²/s", "per cent of the conductivity at 300 K", "their mean participation ratio at Γ", "per cent of the infrared intensity at Γ, by the Born charges of every cell"], "by_wavenumber_per_cm": {"0 to 50": [6.4, 0.431, 12.5, 0.21, 0.7], "50 to 100": [13.3, 0.265, 16.0, 0.25, 2.5], "100 to 150": [10.8, 0.237, 11.4, 0.36, 5.4], "150 to 200": [9.0, 0.239, 9.3, 0.37, 6.3], "200 to 250": [8.3, 0.263, 9.0, 0.34, 7.0], "250 to 300": [7.5, 0.278, 8.2, 0.34, 9.0], "300 to 350": [7.2, 0.278, 7.5, 0.33, 8.2], "350 to 400": [6.5, 0.256, 5.9, 0.28, 7.3], "400 to 450": [5.6, 0.222, 4.1, 0.22, 7.2], "450 to 500": [5.0, 0.228, 3.4, 0.19, 7.7], "500 to 550": [4.4, 0.264, 3.3, 0.2, 8.6], "550 to 600": [3.8, 0.297, 2.9, 0.21, 8.1], "600 to 650": [3.3, 0.326, 2.4, 0.23, 8.3], "650 to 700": [2.5, 0.418, 2.1, 0.21, 6.2], "700 to 750": [2.1, 0.33, 1.3, 0.18, 3.4], "750 to 800": [1.7, 0.175, 0.5, 0.11, 1.8], "800 to 850": [1.7, 0.09, 0.2, 0.08, 1.3], "850 to 900": [0.7, 0.034, 0.0, 0.04, 0.8], "900 to 950": [0.2, 0.029, 0.0, 0.03, 0.2]}}, "dielectric_response": {"method": "Perturbation theory in r²SCAN+rVV10 by our DFT code, on a shifted 2×2×2 mesh, with the ions' part from the harmonic modes at Γ. One soft mode can dominate that part in a cell, so these are medians over every cell.", "known_error": "These weren't themselves checked against measurements. In 356 oxide cells both constants were a median 2% above those of a method in VASP, whose static constant erred by about 25% against measured oxides. That one was 1.6 to 1.8 times too high for five of nine films with much La or Zr, and only 0.4 to 0.6 of the four highest measured constants, those of Nb₂O₅, SrTa₂O₆, LaLuO₃ and a bismuth borate.", "electronic_dielectric_constant": 5.0, "static_dielectric_constant": 31.7, "mean_born_charges_e": {"Bi": 4.25, "Nb": 5.75, "O": -2.58}}, "run_times": ["r²SCAN+rVV10 relaxation, perturbation theory with a field and Allen–Feldman sums in our DFT code, 6 runs (97 to 102 atoms): 760 to 947 s each on 16 vCPUs (AMD EPYC, Intel Xeon)."]}